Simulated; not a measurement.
{"formula": "HfZrRh4Zn2", "space_group": "P4/mmm", "property": "relaxed structure and formation energy", "method": {"name": "r²SCAN", "program": "dft", "known_error": "On alloys and other crystals with few anions or none in our tests, it missed measured formation enthalpies by 0.05 eV per atom and volumes by 1.5% on average. Its competing phases and elements may have used any of our builds. Put on one zero, their energies agreed within 0.13 meV per atom in nine of ten, but about one magnetic run in fifty ended in another state."}, "notes": ["A learned potential took the relaxation's first steps, and DFT finished it. No distortion of lower symmetry was looked for, except any that an order of spins or orbitals brings, so the crystal may be unstable against one.", "The values with spin–orbit coupling rest on a further run, with no atom moved. All the others leave it out.", "The hull is built from a list of measured and predicted phases of these elements, in the same method. Most of those were relaxed by a learned potential and then loosely by DFT, which in a few left the potential's cell as it was.", "In our tests the cohesive energies of 22 transition metals missed by 0.4 eV per atom on average, and a compound carries its elements' errors in proportion.", "The states at the Fermi level are averaged over about 0.1 eV.", "A label such as Zn1 counts that element's sites, in the structure's order.", "The formation energy is relative to hcp Hf, ω-Zr (lower in r²SCAN than its usual form), fcc Rh and hcp Zn.", "Our list of phases has no other structure of this formula, so none was compared."], "values": {"formation_energy_eV_per_atom": -0.874, "energy_above_hull_meV_per_atom": 0, "cohesive_energy_eV_per_atom": 5.47, "band_gap_eV": 0.0, "states_at_fermi_level_per_eV_per_atom": 0.17, "unenhanced_sommerfeld_coefficient_mJ_per_K2_per_mol_of_atoms": 0.39, "density_g_per_cm3": 11.08, "volume_Å3_per_atom": 15.21, "magnetic_order": "none", "formation_energy_with_spin_orbit_eV_per_atom": -0.875, "band_gap_with_spin_orbit_eV": 0.0, "states_at_fermi_level_with_spin_orbit_per_eV_per_atom": 0.16, "dimensions_of_bonding": 3, "is_polar": false, "nearest_neighbours_Å": {"Hf–Rh": 2.7, "Rh–Zn": 2.7, "Zr–Rh": 2.71}, "neighbours": {"Hf": "8 Rh at 2.70 Å and 6 Zn at 3.12 Å", "Zr": "8 Rh at 2.71 Å and 6 Zn at 3.12 Å", "Rh": "2 Hf at 2.70 Å, 4 Zn (2 at 2.70 and 2 at 2.71 Å), 2 Zr at 2.71 Å and 6 Rh (1 at 3.10, 4 at 3.12 and 1 at 3.14 Å)", "Zn1": "8 Rh at 2.71 Å, 2 Hf at 3.12 Å and 4 Zr at 3.12 Å", "Zn2": "8 Rh at 2.70 Å, 2 Zr at 3.12 Å and 4 Hf at 3.12 Å"}, "lowest_mixture_of_other_formulas": [{"formula": "HfRh2Zn", "space_group": "Fm-3m", "share_of_atoms": 0.5, "formation_energy_eV_per_atom": -0.9, "structure_is_from": "the Materials Project"}, {"formula": "ZrRh2Zn", "space_group": "Fm-3m", "share_of_atoms": 0.5, "formation_energy_eV_per_atom": -0.848, "structure_is_from": "the Materials Project"}], "energy_above_that_mixture_meV_per_atom": 0}, "structure": {"cell": {"a": 4.415, "c": 6.24}, "sites": [["Hf", "1a", 0, 0, 0], ["Zr", "1d", 0.5, 0.5, 0.5], ["Rh", "4i", 0, 0.5, 0.2482], ["Zn", "1b", 0, 0, 0.5], ["Zn", "1c", 0.5, 0.5, 0]], "relaxed_in": "r²SCAN", "before_relaxation": {"source": "a calculated one from the Open Quantum Materials Database", "space_group": "P4/mmm", "cell": {"a": 4.45, "c": 6.298}, "sites": [["Hf", "1a", 0, 0, 0], ["Zr", "1d", 0.5, 0.5, 0.5], ["Rh", "4i", 0, 0.5, 0.2473], ["Zn", "1b", 0, 0, 0.5], ["Zn", "1c", 0.5, 0.5, 0]]}}, "notes_on_the_results": {"notes": ["No lower state came from starting with parallel spins.", "Its electrons could fill whole bands, but these overlap the next by at least 0.80 eV."]}, "run_times": {"relaxation_and_ground_state": ["The learned potential PET-MAD, first guess at the structure, which DFT may not use (8 atoms): 13 s on 4 vCPUs (AMD EPYC).", "r²SCAN single point, 5 runs (8 atoms): from 8 s (256 k-points, light settings) to 15 s (720 k-points) on 4 vCPUs (AMD EPYC), summing to 55 s.", "r²SCAN relaxation (8 atoms, 294 k-points, 5 steps): 17 s on 4 vCPUs (AMD EPYC).", "r²SCAN single point with band energies (8 atoms, 392 k-points, bands at 186 k-points): 19 s on 4 vCPUs (AMD EPYC).", "r²SCAN single point with density of states (8 atoms, 245 k-points, 1,960-point k-mesh for the density of states): 16 s on 4 vCPUs (AMD EPYC).", "r²SCAN+SOC single point with density of states (8 atoms, 245 k-points, 1,960-point k-mesh for the density of states): 29 s on 16 vCPUs (AMD EPYC).", "Together these used 16 vCPU-minutes."]}}